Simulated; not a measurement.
{"material": "amorphous SiO₂/largely crystalline HfO₂ with an oxide layer of Pm, at 10.9×10¹⁴ cations/cm²", "family": "thinner and thicker dipole layers between amorphous silica and largely crystalline hafnia", "design": {"dopant": "Pm", "codopant": null, "share": 50, "cations": 12}, "added_cations_1e14_per_cm2": {"Pm": 10.88}, "method": "Learned potentials made this structure. NEP89 quenched the two films, and PET-MAD relaxed them, and then, with every mass set to 25 u, melted the middle of the stack at 5000 K, held it at 3200 K for 4.5 ps, cooled it to 1400 K in 9 ps and then to 100 K, and relaxed it. r²SCAN in our DFT code at 500 eV (PAW, Γ point, dipole correction) then relaxed it for up to 12 steps, towards 0.12 eV/Å. Atoms tagged 0 stayed where the potentials put them, and those tagged 2 moved as one body. The undoped stacks' and crystalline oxides' values were calculated beforehand in our DFT code, with the same PAW files. A threshold shift is the vacuum step of a blank, which is the same stack with a layer of HfO₂, less this stack's. The learned potential is poor for open 4f shells, so it melted La in place of Pm, and only the DFT relaxation tells the two apart. There Pm is trivalent, with its 4f electrons held in the core, so their levels are left out of the gap. The blank's layer has as many cations as this one. What HSE06 adds to the blank is taken from a blank with eight. No cell was tested for whether bonds still join the silica to the hafnia.", "check_against_measurements": "At this dose the method failed its check. With La, Al and Y, mean shifts from the blank were 0.37 V off, where predicting no shift gives 0.29, though the three came out in the measured order. From the stack with no layer, which wasn't the check's zero, they were 0.20 V off. The measured values were interpolated or scaled from other doses, and the other elements and quantities are unchecked at this one. No measured shift was compared for Pm.", "limits": "There is no silicon channel, gate metal or fixed charge, and the layer was put at the interface by hand. The potentials have no explicit long-range electrostatics. PET-MAD's energies favour large dipoles more than r²SCAN's do, so it probably exaggerates differences between layers. The slab's free faces can set its gap. The melt's height is fixed by an assumed volume for each oxide, which the added thickness mostly repeats.", "note": "This is one small glass. Its step scatters from glass to glass by 0.6 to 1.2 V, depending on the layer, so only the mean of many is a prediction. A state's shares are as our DFT code divides it among the atoms, and another division would give other shares.", "caution": "Some of these results are doubtful; see the notes after them.", "zero_of_the_shifts": "The blank only adds HfO₂ to HfO₂, which should shift nothing, yet its vacuum step lies 0.41 ± 0.05 V from that of the stack with no layer, for an unknown cause. So the zero of these shifts is unsure by about that much, and those from the blank were mostly more negative than the measured ones.", "threshold_shift_of_all_cells_V": {"mean": -0.833, "standard_error": 0.078, "cells": 128, "mean_from_the_stack_with_no_layer": -0.423}, "r2SCAN": {"vacuum_step_hafnia_less_silica_eV": 0.264, "slab_gap_eV": 3.659, "highest_filled_state_shares": {"O": 0.95, "Si": 0.0, "Hf": 0.05, "Pm": 0.0}, "lowest_empty_state_shares": {"O": 0.6, "Si": 0.38, "Hf": 0.0, "Pm": 0.01}, "threshold_shift_V": -1.611, "largest_force_left_eV_per_angstrom": 0.681, "dopants": {"Pm": {"effective_coordination_number": 5.74, "oxygen_bond_angstrom": 2.379, "share_of_its_oxygens_on_Si": 0.67, "share_of_its_oxygens_on_Hf": 0.46}}, "Si_O_Si_bridges": 33, "oxygens_on_one_Si": 30, "O_O_bonds": 0}, "HSE06_on_that_structure": {"vacuum_step_hafnia_less_silica_eV": 0.23, "slab_gap_eV": 4.6}, "structure_from_the_learned_potentials": {"cell_angstrom": [10.5, 10.5, 31.0], "elements": "O Si Si Si O O O Si O O O O O O O Si O O Si Si O O Si O O Si O O Si O Si O Si O Si O O O Si O O O O O Si Si O O O Si O O O O Si O O Si O O O O O Si O Si O Si Si Si O O O O Hf O O O Hf Hf O Hf O Hf Hf O O Hf O O O O Hf O O O O Hf Hf O O O Hf O O Hf O O O O Hf O Hf Hf O O Hf Hf Hf O O O O O O O O O Hf O O Hf Hf Hf Hf O O O O Hf O O O O O O Pm Pm O Pm Pm O Pm O O Pm Pm O Pm O O O O O Pm Pm Pm O O O O Pm O O", "tags": "000101011001010100111011011100010111100000010000100101010111101011000101121212111112222212121112122222221121222112121211212212111121221211222111111111111111111111111111111111", "positions_angstrom": [[7.743, 0.365, 5.643], [9.655, 6.299, 8.261], [7.18, 1.645, 6.518], [8.163, 5.897, 14.576], [1.966, 5.513, 5.845], [2.988, 3.849, 9.902], [10.245, 7.582, 7.476], [2.21, 9.054, 10.354], [9.674, 0.062, 10.045], [6.762, 8.245, 5.448], [7.498, 1.3, 8.096], [0.33, 2.264, 11.031], [8.402, 5.485, 7.611], [8.925, 8.543, 11.703], [0.429, 5.288, 8.183], [0.671, 1.244, 15.918], [3.124, 0.401, 6.869], [3.268, 7.054, 7.607], [3.022, 5.348, 13.051], [4.289, 3.504, 11.059], [9.349, 6.335, 9.834], [9.973, 4.476, 5.891], [4.511, 7.478, 11.176], [5.608, 4.394, 10.913], [5.882, 6.712, 7.436], [6.484, 0.714, 14.996], [6.664, 5.548, 13.966], [7.161, 9.904, 10.164], [1.796, 0.036, 7.739], [5.55, 1.588, 6.318], [4.544, 6.226, 8.194], [3.768, 8.943, 10.932], [3.195, 3.532, 8.286], [5.866, 7.857, 11.944], [6.292, 5.266, 18.123], [3.493, 3.914, 12.442], [8.712, 4.677, 15.482], [1.057, 1.199, 8.634], [6.973, 10.341, 8.645], [4.412, 6.795, 5.309], [4.245, 4.676, 7.811], [9.366, 8.758, 5.457], [4.045, 2.17, 8.394], [8.082, 0.536, 12.152], [7.913, 9.271, 6.037], [8.308, 4.665, 6.214], [7.144, 5.593, 5.41], [2.264, 9.379, 8.785], [1.573, 10.416, 11.02], [2.872, 6.86, 6.029], [5.365, 10.351, 8.287], [4.715, 6.712, 9.74], [7.734, 9.245, 7.686], [1.446, 7.729, 10.739], [6.051, 6.814, 5.824], [4.565, 1.925, 11.162], [7.751, 3.126, 6.188], [8.589, 9.948, 11.082], [2.201, 0.732, 16.256], [9.057, 6.245, 13.274], [3.619, 6.591, 12.179], [1.903, 3.441, 7.274], [7.886, 7.346, 15.348], [0.908, 4.65, 6.751], [6.603, 1.925, 13.866], [4.447, 9.524, 18.114], [0.64, 10.018, 6.768], [0.274, 8.526, 6.277], [4.538, 0.976, 7.436], [0.552, 0.928, 10.198], [1.712, 7.989, 5.639], [0.433, 2.385, 17.062], [0.509, 7.644, 21.997], [1.945, 5.882, 23.87], [8.259, 2.553, 21.208], [9.918, 2.387, 23.663], [0.316, 9.655, 19.879], [1.946, 9.383, 23.873], [2.677, 2.317, 17.806], [4.709, 5.702, 21.426], [1.841, 4.254, 18.256], [9.697, 9.362, 21.625], [5.449, 8.787, 17.087], [3.411, 9.382, 25.27], [6.076, 0.639, 24.168], [7.191, 2.39, 23.871], [4.663, 5.888, 23.686], [6.076, 7.637, 24.169], [3.426, 3.917, 21.618], [4.706, 0.636, 25.643], [5.121, 9.262, 19.597], [7.522, 4.139, 25.687], [1.868, 0.35, 20.687], [5.864, 4.17, 22.085], [0.691, 4.368, 21.972], [7.188, 9.388, 23.873], [2.82, 9.046, 20.951], [3.411, 2.381, 25.27], [8.668, 2.387, 25.251], [9.96, 7.637, 25.618], [7.52, 0.64, 25.686], [9.917, 5.886, 23.663], [3.41, 5.882, 25.268], [4.663, 9.387, 23.687], [8.689, 0.498, 21.042], [1.73, 8.908, 16.291], [2.263, 7.631, 25.687], [6.532, 2.422, 20.267], [2.263, 4.132, 25.686], [4.707, 7.633, 25.643], [0.831, 0.632, 24.151], [5.926, 1.56, 16.245], [9.726, 5.892, 21.589], [0.831, 4.132, 24.148], [5.922, 0.602, 22.078], [2.263, 0.632, 25.691], [1.875, 4.185, 20.38], [8.668, 5.886, 25.251], [4.839, 2.448, 21.46], [8.428, 4.461, 21.615], [9.962, 4.134, 25.619], [8.636, 7.725, 20.988], [9.959, 0.637, 25.619], [4.707, 4.136, 25.644], [5.486, 7.607, 21.88], [4.664, 2.389, 23.687], [4.167, 2.757, 19.288], [2.923, 8.929, 18.036], [4.662, 9.523, 21.591], [2.979, 5.966, 20.321], [1.946, 2.381, 23.872], [8.979, 8.963, 15.901], [0.831, 7.633, 24.148], [8.667, 9.386, 25.251], [5.874, 1.872, 18.344], [7.19, 5.887, 23.872], [9.139, 2.856, 19.469], [0.636, 0.452, 22.114], [7.521, 7.636, 25.685], [6.076, 4.138, 24.169], [9.916, 9.387, 23.663], [10.439, 10.388, 16.55], [1.593, 2.054, 19.651], [1.134, 7.224, 17.195], [8.95, 4.11, 11.645], [5.545, 10.069, 14.297], [0.296, 7.661, 12.756], [8.994, 2.421, 13.156], [1.414, 5.447, 12.887], [1.502, 7.598, 19.626], [5.551, 3.765, 15.209], [0.2, 1.633, 14.461], [5.358, 7.716, 14.919], [3.553, 0.888, 21.516], [0.147, 5.596, 19.791], [7.165, 8.076, 19.163], [9.68, 4.501, 17.836], [3.705, 5.442, 14.516], [9.369, 0.66, 18.615], [6.53, 3.71, 17.673], [0.193, 8.526, 14.901], [5.356, 5.824, 16.868], [7.768, 5.951, 18.159], [4.183, 0.639, 18.047], [0.476, 4.567, 10.782], [2.945, 5.689, 16.765], [7.446, 5.872, 11.394], [8.848, 8.762, 17.812], [3.609, 3.404, 16.451], [7.924, 0.024, 15.293], [5.644, 5.712, 19.56], [5.586, 0.19, 12.011], [3.1, 8.034, 15.273], [7.165, 0.421, 18.503]]}, "structure_after_r2SCAN": {"cell_angstrom": [10.5, 10.5, 31.0], "elements": "O Si Si Si O O O Si O O O O O O O Si O O Si Si O O Si O O Si O O Si O Si O Si O Si O O O Si O O O O O Si Si O O O Si O O O O Si O O Si O O O O O Si O Si O Si Si Si O O O O Hf O O O Hf Hf O Hf O Hf Hf O O Hf O O O O Hf O O O O Hf Hf O O O Hf O O Hf O O O O Hf O Hf Hf O O Hf Hf Hf O O O O O O O O O Hf O O Hf Hf Hf Hf O O O O Hf O O O O O O Pm Pm O Pm Pm O Pm O O Pm Pm O Pm O O O O O Pm Pm Pm O O O O Pm O O", "tags": "000101011001010100111011011100010111100000010000100101010111101011000101121212111112222212121112122222221121222112121211212212111121221211222111111111111111111111111111111111", "positions_angstrom": [[7.743, 0.365, 5.643], [9.655, 6.299, 8.261], [7.18, 1.645, 6.518], [7.596, 5.961, 14.195], [1.966, 5.513, 5.845], [2.885, 3.872, 9.875], [10.245, 7.582, 7.476], [2.153, 9.109, 10.371], [9.611, 0.283, 10.086], [6.762, 8.245, 5.448], [7.498, 1.3, 8.096], [0.488, 2.397, 10.926], [8.402, 5.485, 7.611], [8.904, 9.008, 11.988], [0.429, 5.288, 8.183], [-0.126, 1.318, 15.484], [3.124, 0.401, 6.869], [3.268, 7.054, 7.607], [2.778, 5.46, 12.977], [4.107, 3.48, 11.046], [9.288, 6.384, 9.822], [9.973, 4.476, 5.891], [4.451, 7.512, 11.15], [5.463, 4.262, 10.726], [5.882, 6.712, 7.436], [5.976, 0.811, 14.737], [6.243, 5.335, 13.485], [7.147, 9.932, 10.166], [1.796, 0.036, 7.739], [5.55, 1.588, 6.318], [4.544, 6.226, 8.194], [3.74, 8.98, 10.891], [3.195, 3.532, 8.286], [5.828, 7.824, 11.883], [5.789, 5.269, 17.687], [3.489, 4.066, 12.49], [8.199, 4.795, 15.158], [1.057, 1.199, 8.634], [6.973, 10.341, 8.645], [4.412, 6.795, 5.309], [4.245, 4.676, 7.811], [9.366, 8.758, 5.457], [4.045, 2.17, 8.394], [7.768, 0.923, 11.998], [7.913, 9.271, 6.037], [8.308, 4.665, 6.214], [7.144, 5.593, 5.41], [2.264, 9.379, 8.785], [1.56, 10.484, 11.005], [2.872, 6.86, 6.029], [5.365, 10.351, 8.287], [4.69, 6.685, 9.747], [7.734, 9.245, 7.686], [1.346, 7.821, 10.772], [6.051, 6.814, 5.824], [4.243, 1.9, 11.182], [7.751, 3.126, 6.188], [8.505, 10.278, 11.149], [1.443, 1.258, 15.867], [8.588, 6.285, 12.949], [3.538, 6.713, 12.228], [1.903, 3.441, 7.274], [7.134, 7.416, 14.868], [0.908, 4.65, 6.751], [6.025, 1.999, 13.574], [3.646, 9.534, 17.654], [0.64, 10.018, 6.768], [0.274, 8.526, 6.277], [4.538, 0.976, 7.436], [0.572, 1.011, 10.202], [1.712, 7.989, 5.639], [-0.975, 2.281, 16.48], [-0.442, 7.602, 21.42], [0.904, 5.864, 23.314], [7.695, 2.52, 20.804], [8.878, 2.369, 23.107], [-0.556, 9.624, 19.316], [0.905, 9.365, 23.316], [2.158, 2.306, 17.439], [3.756, 5.668, 20.84], [1.037, 4.08, 17.728], [8.768, 9.331, 21.054], [4.558, 8.607, 16.671], [2.371, 9.363, 24.714], [5.035, 0.62, 23.612], [6.15, 2.372, 23.314], [3.623, 5.87, 23.13], [5.035, 7.618, 23.612], [2.475, 3.908, 21.003], [3.666, 0.617, 25.086], [4.332, 9.228, 19.111], [6.481, 4.12, 25.131], [0.996, 0.283, 20.183], [4.88, 4.199, 21.522], [-0.355, 4.282, 21.431], [6.148, 9.37, 23.317], [1.917, 8.967, 20.441], [2.371, 2.363, 24.714], [7.628, 2.368, 24.695], [8.92, 7.619, 25.061], [6.48, 0.621, 25.13], [8.876, 5.868, 23.107], [2.37, 5.864, 24.712], [3.622, 9.369, 23.131], [7.801, 0.413, 20.433], [1.056, 8.7, 15.867], [1.223, 7.613, 25.13], [5.92, 2.343, 19.936], [1.223, 4.114, 25.13], [3.666, 7.615, 25.087], [-0.209, 0.614, 23.595], [5.324, 1.69, 15.894], [8.718, 5.897, 20.991], [-0.209, 4.113, 23.592], [4.989, 0.544, 21.55], [1.222, 0.613, 25.135], [0.876, 4.109, 19.872], [7.628, 5.867, 24.694], [4.046, 2.388, 20.942], [7.419, 4.487, 21.026], [8.921, 4.115, 25.063], [7.671, 7.743, 20.392], [8.918, 0.618, 25.062], [3.666, 4.117, 25.088], [4.513, 7.54, 21.376], [3.624, 2.37, 23.131], [3.61, 2.624, 18.953], [2.053, 9.137, 17.66], [3.75, 9.468, 21.055], [2.1, 5.902, 19.542], [0.906, 2.362, 23.316], [8.309, 9.014, 15.349], [-0.21, 7.615, 23.592], [7.627, 9.368, 24.694], [5.31, 1.868, 17.982], [6.15, 5.869, 23.315], [8.628, 2.763, 19.103], [-0.313, 0.469, 21.551], [6.481, 7.618, 25.129], [5.035, 4.119, 23.613], [8.876, 9.368, 23.107], [9.973, 10.29, 16.034], [0.891, 1.986, 19.122], [0.862, 6.984, 16.839], [8.675, 4.029, 11.445], [5.238, 10.029, 14.035], [-0.044, 7.558, 12.571], [8.308, 2.762, 13.262], [1.215, 5.46, 12.563], [0.598, 7.598, 19.144], [4.913, 3.826, 14.851], [-0.447, 1.617, 13.967], [4.625, 7.65, 14.53], [2.669, 0.843, 20.984], [-0.694, 5.6, 19.264], [6.403, 8.27, 18.491], [8.895, 4.378, 17.391], [3.199, 5.632, 14.52], [8.644, 0.624, 18.049], [6.178, 3.705, 17.384], [-0.51, 8.165, 14.677], [5.052, 5.785, 16.294], [7.17, 6.055, 17.952], [3.601, 0.646, 17.499], [0.222, 4.514, 10.701], [2.724, 5.622, 17.137], [7.169, 5.698, 11.162], [8.189, 8.774, 17.226], [3.295, 3.536, 16.401], [7.49, 0.334, 15.111], [4.682, 5.647, 18.862], [5.454, 0.248, 11.836], [2.414, 8.406, 14.57], [6.443, 0.275, 18.028]]}, "notes_on_the_results": {"known_limit": "Where our DFT code holds a lanthanide's 4f shell in the core, it uses pslibrary's PAW files with an added f projector. That projector was set by agreement with VASP, so a repeat in VASP isn't wholly independent. "}, "run_times": ["melt and quench of 2 cells with the learned potential PET-MAD, 64 runs (174 atoms): 4,081 to 6,000 s each on 4 vCPUs (AMD EPYC).", "r²SCAN relaxation in our DFT code, 128 runs (174 atoms): 169 to 997 s each on 16 vCPUs (AMD EPYC, Intel Xeon).", "HSE06 single point in our DFT code, 4 runs (174 atoms): 548 to 1,548 s each on 16 vCPUs (AMD EPYC, Intel Xeon)."]}